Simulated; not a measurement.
{"formula": "MnAl2O4", "space_group": "Fd-3m", "property": "electronic permittivity and Born charges", "method": {"name": "HSE06 perturbation theory, with the ions held, on the structure from r²SCAN+U (U = 1.7 eV on Mn), in its magnetic order", "program": "dft", "known_error": "In our tests of HSE06 on 15 magnetic insulators, beside four in which it gave no value or didn't finish, the electronic permittivity was typically 6% from the measured one, and no crystal's mean error was much over 10%, except in two compounds of Eu, whose values were 20 and 51% too high."}, "notes": ["The indices and the reflectance, at normal incidence, hold well below the gap and above the vibrations, and the polarisability is by Clausius and Mossotti's relation.", "Tensors have x along a and y in the plane of a and b, and a Born tensor is that of the atom at its site's listed position, with a row for each direction of the field.", "The structure's stability wasn't tested in HSE06.", "The remaining notes are on the crystal's structure and ground state.", "In our tests on oxides of divalent Mn or Ni, the gap in r²SCAN with a U was mostly too narrow, by up to 1.8 eV.", "r²SCAN+U can choose the wrong magnetic order, or give one to a crystal that really has none."], "structure": {"origin_choice": 2, "cell": {"a": 8.209}, "sites": [["Mn", "8a", 0.125, 0.125, 0.125], ["Al", "16d", 0.5, 0.5, 0.5], ["O", "32e", 0.2665, 0.2665, 0.2665]], "relaxed_in": "r²SCAN+U (U = 1.7 eV on Mn)", "starting_structure": "a calculated one from the Materials Project"}, "values": {"electronic_permittivity": 3.25, "refractive_index": 1.8, "principal_refractive_indices": [1.802, 1.802, 1.802], "birefringence": 0.0, "reflectance_below_the_gap": 0.082, "electronic_polarisability_Å3_per_formula_unit": 7.07, "electronic_permittivity_tensor": [[3.25, 0, 0], [0, 3.25, 0], [0, 0, 3.25]], "born_charges_e": [{"site": "Mn", "mean": 2.09}, {"site": "Al", "mean": 2.96, "tensor": [[2.96, 0.16, 0.16], [0.16, 2.96, 0.16], [0.16, 0.16, 2.96]]}, {"site": "O", "mean": -2.0, "tensor": [[-2.0, -0.14, -0.14], [-0.14, -2.0, -0.14], [-0.14, -0.14, -2.0]]}]}, "measured": ["Measured: refractive index 1.848 (spinel, at 589 nm).", "Measured: refractive index 1.8 (spinel, at 589 nm)."], "ground_state": {"method": "r²SCAN+U", "program": "dft", "energy_above_hull_meV_per_atom": 0, "magnetic_order": "antiferromagnetic"}, "run_times": {"this_property": ["HSE06 single point (14 atoms, 16 k-points, spin-polarised): 16 s on 16 vCPUs (AMD EPYC).", "HSE06 DFPT permittivity and Born charges with their ground state (14 atoms, 16 k-points, 32-point k-mesh for the field's response in a reduced basis, 2×2×2 k-mesh for the exact exchange in that response, spin-polarised): 15 min on 16 vCPUs (Intel Xeon).", "Together these used 4.2 vCPU-hours."]}}